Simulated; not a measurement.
{"series": "IrH(PF3)4* + H* → Ir(PF3)4* + H2*, on the clean faces of conductors", "what_changes": "the face", "about": "These values are gathered from the members' own records, and the series may have further members that aren't given here. A pair of members is compared in the methods that have both. The methods disagree on it if two put it in opposite orders, each by more than any stated margin, and it's otherwise too close to tell if one is within that margin. Signs are counted likewise. A percentage is null where the mean size is within the margin. Agreement between methods doesn't show that they're right.", "quantities": [{"quantity": "the reaction's energy, in eV", "methods_and_checks": ["Plane-wave PAW DFT. rev-vdW-DF2 made the structures and vibrations, from starts that learned potentials proposed, and r²SCAN+rVV10, optB88-vdW and RPBE are single points on those structures. optB88-vdW is close kin to rev-vdW-DF2, so their agreement shows little, and RPBE has no dispersion, so it binds large fragments too weakly. A star marks what is adsorbed. Each fragment is alone in its cell on a clean face, where a film that grows is crowded and rough. Energies are electronic, with no zero-point energy unless they say so. Against 9 binding energies of H, O and small molecules on Ru, Rh and Ir, derived from measurements, the mean absolute error was 0.33 eV (29% of the mean size) in rev-vdW-DF2, 0.49 (43%) in r²SCAN+rVV10, 0.33 (29%) in optB88-vdW and 0.29 (25%) in RPBE. In rev-vdW-DF2, all of them were too strong. RPBE's error is mostly that of NH₃ and two alkanes, which it binds too weakly or not at all. In rev-vdW-DF2, 7 differences between them of over 0.2 eV (0.61 on average) were 25% off, and 100% had the right sign. So rev-vdW-DF2 missed our pass mark (0.2 eV and 25%, with differences under 50% off and 85% right in sign). Trends between faces are barely tested. No measured case had a halogen, a precursor or a large ligand, or was on Mo or a compound. In all 26 whole reactions that were checked against tabulated enthalpies (of metal halides, carbonyls and RuO₄), all four methods put the way from the gaseous precursor to the film too far uphill, by a mean 1.6 to 1.9 eV a molecule (47% to 57% of the mean size). Their spread doesn't show this error, and how it's shared among the steps is unknown."], "members": [{"member": "Ir(111)", "note": "IrH(PF3)4* is taken as it lands from the gas, with no full bond from its Ir to the slab. A form with one may be much lower, and may be the one in which it lands on another face.", "rev-vdW-DF2": -0.14, "r²SCAN+rVV10": -0.71, "optB88-vdW": 0.06, "RPBE": 1.41}, {"member": "IrAl(110)", "note": "IrH(PF3)4* is taken as it lands from the gas, with no full bond from its Ir to the slab. A form with one may be much lower, and may be the one in which it lands on another face.", "rev-vdW-DF2": 0.0, "r²SCAN+rVV10": -0.13, "optB88-vdW": 0.1, "RPBE": 1.23}, {"member": "IrSi(011)", "rev-vdW-DF2": 0.17, "r²SCAN+rVV10": 0.26, "optB88-vdW": 0.2, "RPBE": 0.67}], "agreement": {"margin": 0.05, "all methods but RPBE": {"on_each_member's_sign": {"agree": 1, "disagree": 2}, "on_each_pair's_order": {"agree": 2, "disagree": 0, "too_close_to_tell": 1}}, "all methods": {"on_each_member's_sign": {"agree": 1, "disagree": 2}, "on_each_pair's_order": {"agree": 0, "disagree": 3}}, "r²SCAN+rVV10 against rev-vdW-DF2": {"on_each_member's_sign": {"agree": 2, "disagree": 0, "too_close_to_tell": 1}, "on_each_pair's_order": {"agree": 3, "disagree": 0}, "mean_difference": -0.203, "mean_absolute_difference_as_percent_of_the_mean_size": 254.8, "mean_absolute_difference_in_changes_between_members_as_percent_of_their_mean_size": 212.9}, "optB88-vdW against rev-vdW-DF2": {"on_each_member's_sign": {"agree": 1, "disagree": 1, "too_close_to_tell": 1}, "on_each_pair's_order": {"agree": 2, "disagree": 0, "too_close_to_tell": 1}, "mean_difference": 0.11, "mean_absolute_difference_as_percent_of_the_mean_size": 106.5, "mean_absolute_difference_in_changes_between_members_as_percent_of_their_mean_size": 54.8}, "RPBE against rev-vdW-DF2": {"on_each_member's_sign": {"agree": 1, "disagree": 1, "too_close_to_tell": 1}, "on_each_pair's_order": {"agree": 0, "disagree": 3}, "mean_difference": 1.09, "mean_absolute_difference_as_percent_of_the_mean_size": 1058.1, "mean_absolute_difference_in_changes_between_members_as_percent_of_their_mean_size": 338.7}}}, {"quantity": "the barrier, as the rise from the reactants to the highest of them, the top and the products, in eV", "methods_and_checks": ["Plane-wave PAW DFT. rev-vdW-DF2 made the structures and vibrations, from starts that learned potentials proposed, and r²SCAN+rVV10, optB88-vdW and RPBE are single points on those structures. optB88-vdW is close kin to rev-vdW-DF2, so their agreement shows little, and RPBE has no dispersion, so it binds large fragments too weakly. A star marks what is adsorbed. Each fragment is alone in its cell on a clean face, where a film that grows is crowded and rough. Energies are electronic, with no zero-point energy unless they say so. Against 15 barriers of small molecules on Ru, Rh, Ir and NiAl, derived from measurements (three are those of functionals that match molecular beams, one of them RPBE), the mean absolute error was 0.41 eV (46% of the mean size) in rev-vdW-DF2, 0.50 (55%) in r²SCAN+rVV10, 0.35 (39%) in optB88-vdW and 0.16 (18%) in RPBE. On average rev-vdW-DF2 put the 7 from the gas 0.56 eV (77%) too low, the 5 splittings on the surface 0.29 eV (31%) too low and the 3 recombinations 0.28 eV (22%) too high. In rev-vdW-DF2, 29 differences between them of over 0.2 eV (0.87 on average) were 58% off, and 86% had the right sign. So rev-vdW-DF2 missed our pass mark (0.2 eV and 25%, with differences under 50% off and 85% right in sign). RPBE met it. Trends between faces are barely tested. No measured case had a halogen, a precursor or a large ligand, or was on Mo or a silicide. In all 26 whole reactions that were checked against tabulated enthalpies (of metal halides, carbonyls and RuO₄), all four methods put the way from the gaseous precursor to the film too far uphill, by a mean 1.6 to 1.9 eV a molecule (47% to 57% of the mean size). Their spread doesn't show this error, and how it's shared among the steps is unknown."], "members": [{"member": "IrAl(110)", "note": "On the lowest proposed path DFT couldn't converge this step's saddle, so the barrier is only an estimate, which may be too high or too low. IrH(PF3)4* is taken as it lands from the gas, with no full bond from its Ir to the slab. A form with one may be much lower, and may be the one in which it lands on another face.", "r²SCAN+rVV10": 2.2, "optB88-vdW": 2.1, "RPBE": 2.72}, {"member": "IrSi(011)", "rev-vdW-DF2": 0.98, "r²SCAN+rVV10": 1.02, "optB88-vdW": 0.99, "RPBE": 0.95}]}]}